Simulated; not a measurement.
{"material": "Co(0001) on Pd-ended PdCoO₂(0001) (delafossite structure)", "family": "metal films on metallic oxides", "design": {"metal": "Co(0001)", "substrate": "PdCoO2(0001):Pd"}, "interface": "Co(0001) on Pd-ended PdCoO₂(0001) (delafossite structure)", "metal_structure": "hcp", "model": "A clean film on a clean face, at 0 K. It is strained to a common cell with at least six of its atoms to a layer, and never to a smaller one or a multiple of that, even where the two lattices match, so it usually meets the face at many different sites. The work of adhesion is the work to part them, or twice the metal's surface energy if that is less. The contact angle follows from it by the Young–Dupré equation.", "method": "r²SCAN+rVV10 with PAW at 450 eV, in the DFT code. The learned potential PET-MAD searched for the face's reconstruction and the film's placing, and DFT relaxed the lowest that it found, with the ceramic's lower half held and the film's outer layers rigid. There is no dipole correction. Each material's crystal and surface energy, and an insulator's band edges, were calculated once beforehand, and aren't among this design's timed runs.", "check_against_measurements": {"summary": "No measurement of wetting was found for these crystals, so the values are unchecked. On insulating oxides and halides, the same method's changes were 0.73 J/m² off, against 0.84 for predicting none.", "properties": {}}, "warnings": ["This face's ending names its highest atoms, or an ionic crystal's highest cation, which needn't make up its whole outer plane.", "The pair was screened for reactions by a potential with no spin, which can miss this metal's."], "caution": "Some of these results are doubtful; see the notes after them.", "work_of_adhesion_J_per_m2": 4.56, "work_to_part_J_per_m2": 4.56, "work_to_part_before_sides_relax_J_per_m2": 4.75, "work_to_part_by_PET_MAD_J_per_m2": 4.38, "given_back_as_sides_relax_J_per_m2": {"film": 0.12, "ceramic": 0.07}, "contact_angle_degrees": 38, "metal_surface_energy_J_per_m2": 2.55, "ceramic_surface_energy_mean_of_both_faces_J_per_m2": 2.5, "first_layer_above_highest_ceramic_atom_angstrom": 2.16, "first_layer_to_nearest_ceramic_atom": {"Co–Pd": {"least_angstrom": 2.33, "mean_angstrom": 2.46, "film_atoms": 9, "film_atoms_near_the_least": 9, "near_means_within_angstrom": 0.35}, "Co–O": {"least_angstrom": 4.41, "mean_angstrom": 4.44, "film_atoms": 9, "film_atoms_near_the_least": 9, "near_means_within_angstrom": 0.35}, "Co–Co": {"least_angstrom": 5.15, "mean_angstrom": 5.36, "film_atoms": 9, "film_atoms_near_the_least": 8, "near_means_within_angstrom": 0.35}}, "in_the_top_angstrom_of_a_cell_of_the_bare_face": "1 Pd", "area_angstrom2": 48.0, "film_principal_strains": [0.0069, 0.0069], "angle_as_laid_between_film_shortest_in_plane_bond_and_face_shortest_repeat_degrees": 19.1, "k_mesh": [4, 4, 1], "crystals": ["PdCoO₂ is indexed in R-3m, with a = 2.814 Å, c = 17.721 Å, as DFT relaxed it. It started from the Materials Project's entry mp-18919, which PET-MAD relaxed first."], "structure_relaxed_by_PET_MAD": {"cell_angstrom": [[-7.034, 2.437, 0.0], [-5.627, -4.873, 0.0], [0.0, 0.0, 28.869]], "elements": ["Pd", "Pd", "Pd", "Pd", "Pd", "Pd", "Pd", "O", "O", "O", "O", "O", "O", "O", "Co", "Co", "Co", "Co", "Co", "Co", "Co", "O", "O", "O", "O", "O", "O", "O", "Pd", "Pd", "Pd", "Pd", "Pd", "Pd", "Pd", "O", "O", "O", "O", "O", "O", "O", "Co", "Co", "Co", "Co", "Co", "Co", "Co", "O", "O", "O", "O", "O", "O", "O", "Co", "Co", "Co", "Co", "Co", "Co", "Co", "Co", "Co", "Co", "Co", "Co", "Co", "Co", "Co", "Co", "Co", "Co", "Co", "Co", "Co", "Co", "Co", "Co", "Co", "Co", "Co", "Co", "Co", "Co", "Co", "Co", "Co", "Co", "Co", "Co"], "positions_angstrom": [[-8.384, -3.213, 15.374], [-7.05, -0.721, 15.376], [-5.624, -3.318, 15.378], [-4.296, -0.867, 15.379], [-9.85, -0.818, 15.335], [-1.482, -0.78, 15.375], [-5.553, 1.596, 15.377], [-8.439, -3.243, 13.274], [-7.04, -0.8, 13.27], [-5.63, -3.252, 13.276], [-4.23, -0.816, 13.271], [-9.851, -0.811, 13.253], [-1.416, -0.807, 13.274], [-5.622, 1.626, 13.271], [-9.85, -2.435, 12.312], [-8.446, 0.005, 12.312], [-7.038, -2.432, 12.32], [-5.632, 0.003, 12.314], [-4.227, -2.436, 12.312], [-2.82, 0.002, 12.319], [-7.038, 2.438, 12.32], [-4.222, 0.812, 11.355], [-8.441, -1.621, 11.354], [-7.038, -4.059, 11.36], [-5.634, -1.622, 11.356], [-11.259, -1.625, 11.355], [-2.82, -1.62, 11.354], [-7.036, 0.818, 11.356], [-4.22, 0.812, 9.357], [-8.441, -1.624, 9.357], [-7.034, -4.061, 9.357], [-5.627, -1.624, 9.357], [-11.255, -1.624, 9.357], [-2.814, -1.624, 9.357], [-7.034, 0.812, 9.357], [-4.215, 0.807, 7.378], [-8.435, -1.63, 7.378], [-7.028, -4.067, 7.378], [-5.622, -1.63, 7.378], [-11.249, -1.63, 7.378], [-2.808, -1.63, 7.378], [-7.028, 0.807, 7.378], [-8.434, -3.255, 6.389], [-7.027, -0.819, 6.389], [-5.62, -3.255, 6.389], [-4.214, -0.819, 6.389], [-9.841, -0.819, 6.389], [-1.4, -0.819, 6.389], [-5.62, 1.618, 6.389], [-9.841, -2.443, 5.5], [-8.434, -0.006, 5.5], [-7.027, -2.443, 5.5], [-5.62, -0.006, 5.5], [-4.213, -2.443, 5.5], [-2.807, -0.006, 5.5], [-7.027, 2.43, 5.5], [-14.07, -1.575, 17.476], [-12.137, 0.123, 17.529], [-15.864, -3.191, 17.536], [-11.761, -2.316, 17.531], [-9.846, -0.752, 17.64], [-13.566, -4.095, 17.542], [-16.502, -0.74, 17.535], [-14.58, 0.799, 17.545], [-18.291, -2.388, 17.462], [-14.49, -2.921, 19.421], [-12.684, -1.264, 19.418], [-10.782, 0.359, 19.451], [-12.174, -3.735, 19.412], [-10.347, -2.117, 19.45], [-8.416, -0.509, 19.455], [-16.889, -2.121, 19.411], [-15.026, -0.532, 19.422], [-13.136, 1.147, 19.413], [-14.067, -1.57, 21.366], [-12.191, 0.055, 21.366], [-15.943, -3.194, 21.366], [-11.722, -2.382, 21.366], [-9.847, -0.758, 21.366], [-13.598, -4.007, 21.366], [-16.412, -0.758, 21.366], [-14.536, 0.867, 21.366], [-18.288, -2.382, 21.366], [-14.536, -2.924, 23.369], [-12.66, -1.299, 23.369], [-10.785, 0.325, 23.369], [-12.191, -3.736, 23.369], [-10.316, -2.112, 23.369], [-8.44, -0.487, 23.369], [-16.881, -2.112, 23.369], [-15.005, -0.487, 23.369], [-13.129, 1.138, 23.369]]}, "structure_relaxed_by_DFT": {"cell_angstrom": [[-7.034, 2.437, 0.0], [-5.627, -4.873, 0.0], [0.0, 0.0, 28.869]], "elements": ["Pd", "Pd", "Pd", "Pd", "Pd", "Pd", "Pd", "O", "O", "O", "O", "O", "O", "O", "Co", "Co", "Co", "Co", "Co", "Co", "Co", "O", "O", "O", "O", "O", "O", "O", "Pd", "Pd", "Pd", "Pd", "Pd", "Pd", "Pd", "O", "O", "O", "O", "O", "O", "O", "Co", "Co", "Co", "Co", "Co", "Co", "Co", "O", "O", "O", "O", "O", "O", "O", "Co", "Co", "Co", "Co", "Co", "Co", "Co", "Co", "Co", "Co", "Co", "Co", "Co", "Co", "Co", "Co", "Co", "Co", "Co", "Co", "Co", "Co", "Co", "Co", "Co", "Co", "Co", "Co", "Co", "Co", "Co", "Co", "Co", "Co", "Co", "Co"], "positions_angstrom": [[-8.352, -3.192, 15.397], [-7.024, -0.746, 15.388], [-5.614, -3.368, 15.4], [-4.293, -0.856, 15.391], [-9.85, -0.839, 15.39], [-1.522, -0.778, 15.4], [-5.579, 1.569, 15.388], [-8.443, -3.251, 13.275], [-7.043, -0.811, 13.268], [-5.63, -3.253, 13.276], [-4.225, -0.821, 13.268], [-9.851, -0.816, 13.256], [-1.412, -0.815, 13.276], [-5.625, 1.624, 13.268], [-9.85, -2.438, 12.307], [-8.446, -0.002, 12.308], [-7.038, -2.439, 12.314], [-5.631, -0.002, 12.307], [-4.223, -2.441, 12.308], [-2.817, -0.003, 12.314], [-7.038, 2.434, 12.314], [-4.222, 0.808, 11.348], [-8.442, -1.626, 11.346], [-7.038, -4.063, 11.351], [-5.634, -1.627, 11.348], [-11.259, -1.628, 11.347], [-2.819, -1.624, 11.347], [-7.037, 0.814, 11.348], [-4.22, 0.812, 9.357], [-8.441, -1.624, 9.357], [-7.034, -4.061, 9.357], [-5.627, -1.624, 9.357], [-11.255, -1.624, 9.357], [-2.814, -1.624, 9.357], [-7.034, 0.812, 9.357], [-4.215, 0.807, 7.378], [-8.435, -1.63, 7.378], [-7.028, -4.067, 7.378], [-5.622, -1.63, 7.378], [-11.249, -1.63, 7.378], [-2.808, -1.63, 7.378], [-7.028, 0.807, 7.378], [-8.434, -3.255, 6.389], [-7.027, -0.819, 6.389], [-5.62, -3.255, 6.389], [-4.214, -0.819, 6.389], [-9.841, -0.819, 6.389], [-1.4, -0.819, 6.389], [-5.62, 1.618, 6.389], [-9.841, -2.443, 5.5], [-8.434, -0.006, 5.5], [-7.027, -2.443, 5.5], [-5.62, -0.006, 5.5], [-4.213, -2.443, 5.5], [-2.807, -0.006, 5.5], [-7.027, 2.43, 5.5], [-14.066, -1.577, 17.505], [-12.149, 0.154, 17.553], [-15.849, -3.213, 17.564], [-11.732, -2.289, 17.554], [-9.841, -0.738, 17.719], [-13.52, -4.093, 17.571], [-16.521, -0.763, 17.561], [-14.607, 0.801, 17.575], [-18.282, -2.393, 17.46], [-14.499, -2.925, 19.522], [-12.671, -1.273, 19.516], [-10.792, 0.34, 19.568], [-12.158, -3.725, 19.501], [-10.318, -2.114, 19.565], [-8.425, -0.487, 19.573], [-16.882, -2.131, 19.5], [-15.019, -0.518, 19.522], [-13.144, 1.152, 19.501], [-14.064, -1.569, 21.57], [-12.188, 0.056, 21.57], [-15.94, -3.194, 21.57], [-11.72, -2.381, 21.57], [-9.844, -0.757, 21.57], [-13.595, -4.006, 21.57], [-16.409, -0.757, 21.57], [-14.533, 0.868, 21.57], [-18.285, -2.381, 21.57], [-14.533, -2.923, 23.574], [-12.658, -1.298, 23.574], [-10.782, 0.326, 23.574], [-12.188, -3.735, 23.574], [-10.313, -2.111, 23.574], [-8.437, -0.486, 23.574], [-16.878, -2.111, 23.574], [-15.002, -0.486, 23.574], [-13.126, 1.138, 23.574]]}, "notes_on_the_results": {"known_limit": "There is no Hubbard U, and no spin unless the metal is a magnet, so the oxide's metal ions at the cut face may be poorly described. ", "warnings": ["Some of the ceramic's atoms have moments in the joined cell, so its bare slab was relaxed with spin too, from those moments. That lowered it by 0.37 J/m², with moments that ended at up to 0.53 μB. The work to part allows for this, though only roughly, since the two cells' moments needn't be arranged alike. The ceramic's surface energy doesn't."]}, "run_times": ["search of a film's placings with PET-MAD (92 atoms): 35 s on 16 vCPUs (AMD EPYC).", "r²SCAN+rVV10 relaxation of a slab, 6 runs (36 to 92 atoms): 67 to 899 s each on 16 vCPUs (AMD EPYC, Intel Xeon)."]}